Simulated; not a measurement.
{"formula": "Mg5In5Sn2", "space_group": "C2/m", "property": "orbital make-up of the electronic states", "method": {"name": "r²SCAN, with Löwdin's projections of the states", "program": "our DFT code", "known_error": "In our tests on 61 crystals, our DFT code and VASP agreed within 0.05 eV on a centre and 1 point on a share nine times in ten, but another choice of orbitals often changes a share by 10 to 60% of itself, and typically moves a centre by 0.1 eV, or by 0.3 for an early metal's d and 0.7 for a metal's p."}, "notes": ["Our DFT code projects the states on free atoms' orbitals, made orthogonal by Löwdin's method, and our own script averages over energy, so counts and shares are approximate.", "A shell's centre is the mean energy of the middle 80% of its filled states, over all its element's atoms, and its marks are the means around their 10% and 90% points. Its count includes its share of the bonds, so a formally empty shell has one too.", "Energies are from the Fermi level, and states are counted down to −17 eV. A shell may have gaps between its marks, so its centre is a mean and needn't be a level. Weight in a distant band can pull a mark far out, and the centre too.", "Densities of states are of both spins, and are converged to about 5%, except beside narrow peaks and in dips. Those at the Fermi level are averaged over about 0.1 eV, so beside a steep edge they take in its tail.", "The rest of the states lies in shells that aren't named, such as most elements' outer s, or in no orbital, as between the atoms. Most metals' empty p shells aren't projected on, so their neighbours' counts and shares take in part of that weight.", "These states are calculated without spin–orbit coupling, which would split In 5p and Sn 5p."], "structure": {"cell": {"a": 14.542, "b": 4.399, "c": 10.133, "beta": 118.84}, "sites": [["Mg", "2a", 0, 0, 0], ["Mg", "4i", 0.0824, 0, 0.7501], ["Mg", "4i", 0.1668, 0, 0.4979], ["In", "2d", 0, 0.5, 0.5], ["In", "4i", 0.2565, 0, 0.2544], ["In", "4i", 0.334, 0, 0.9937], ["Sn", "4i", 0.4188, 0, 0.7435]], "relaxed_in": "r²SCAN", "starting_structure": "a calculated one from the Alexandria database"}, "values": {"filled_shells": {"In 5s": {"electrons_per_atom": 1.4, "centre_eV": -5.09, "lower_mark_eV": -8.7, "upper_mark_eV": -1.1}, "In 5p": {"electrons_per_atom": 2.4, "centre_eV": -3.34, "lower_mark_eV": -7.7, "upper_mark_eV": -0.6}, "Sn 5s": {"electrons_per_atom": 1.7, "centre_eV": -7.0, "lower_mark_eV": -9.4, "upper_mark_eV": -2.1}, "Sn 5p": {"electrons_per_atom": 3.2, "centre_eV": -2.9, "lower_mark_eV": -6.3, "upper_mark_eV": -0.6}}, "states_at_the_fermi_level_per_eV_per_atom": 0.37, "mean_states_per_eV_per_atom_in_ranges_from_the_fermi_level": {"−1.5 to 0 eV": 0.39, "−0.3 to 0 eV": 0.38, "0 to 0.3 eV": 0.37, "0 to 1.5 eV": 0.42}, "shares_at_the_fermi_level_percent": {"In 5p": 41, "Sn 5p": 19, "In 5s": 14, "Sn 5s": 4, "the rest": 22}, "states_at_the_fermi_level_per_eV_per_atom_of_its_element": {"In 5s": 0.12, "In 5p": 0.37, "Sn 5s": 0.078, "Sn 5p": 0.43}}, "ground_state": {"method": "r²SCAN", "program": "our DFT code", "energy_above_hull_meV_per_atom": 78, "magnetic_order": "none"}, "notes_on_the_results": {"notes": ["Within 1.5 eV of the Fermi level the density of states, per eV and atom and averaged over about 0.1 eV, is highest (0.47) at the upper end of that range. Within 1.5 eV of the Fermi level it is lowest (0.37) at +0.05 eV."]}, "run_times": {"this_property": ["Our DFT code, r²SCAN single point with density of states (12 atoms, 9×9×9 k-mesh, 16×16×16 k-mesh for the density of states): 2.5 min on 16 vCPUs (AMD EPYC)."]}}